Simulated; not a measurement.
{"formula": "V12IrAl3", "space_group": "Pmmm", "property": "plasma frequency and Fermi velocity", "method": {"name": "r²SCAN", "program": "The DFT code and BoltzTraP2 26.3.1", "known_error": "In our tests on 28 metals, its plasma frequencies missed the measured ones by 13% in the median and were mostly too high, most of all in the magnets Fe and FeSn, at 1.7 and 2.6 times the measured."}, "notes": ["BoltzTraP2 interpolated the bands from 1105 irreducible k-points. The sums over the Fermi surface are at 300 K, without spin–orbit coupling. The plasma frequency is Drude's, unscreened. All electrons are taken to have one mean free path λ, which isn't calculated. Correlations that make electrons heavier are left out.", "These are the figures of the magnetic order that is given, and can change much with that order."], "caution": "The crystal's structure or ground state is in some doubt; see the notes after the results.", "structure": {"cell": {"a": 4.769, "b": 4.752, "c": 9.585}, "sites": [["V", "2m", 0, 0.2517, 0], ["V", "2n", 0, 0.2439, 0.5], ["V", "2s", 0.5, 0, 0.1187], ["V", "2s", 0.5, 0, 0.3685], ["V", "4x", 0.2548, 0.5, 0.2471], ["Ir", "1f", 0.5, 0.5, 0], ["Al", "1h", 0.5, 0.5, 0.5], ["Al", "2q", 0, 0, 0.2501]], "relaxed_in": "r²SCAN", "starting_structure": "a calculated one from the Alexandria database"}, "values": {"plasma_frequency_eV": 2.24, "rms_fermi_velocity_1e5_m_per_s": 1.47, "resistivity_times_mean_free_path_1e-16_ohm_m2": 15.6, "lowest_plasma_frequency_eV": 2.03, "highest_plasma_frequency_eV": 2.36, "resistivity_times_mean_free_path_along_best_axis_1e-16_ohm_m2": 14.0, "resistivity_times_mean_free_path_along_worst_axis_1e-16_ohm_m2": 19.1}, "ground_state": {"method": "r²SCAN", "program": "dft", "energy_above_hull_meV_per_atom": 66, "magnetic_order": "antiferromagnetic", "kind_of_order_is_decided_in_this_method": false}, "notes_on_the_results": {"notes": ["The plasma frequency is 2.36 eV along b, 2.32 along a and 2.03 along c, with a root mean square of 2.24. On their own k-mesh, these sums have 1.21 states per eV and atom at the Fermi level.", "The resistivity times λ is 14.0 × 10⁻¹⁶ Ω m² along a, 14.6 along b and 19.1 along c, with a harmonic mean of 15.6.", "The remaining notes are on the crystal's structure and ground state.", "The magnetic order is undecided, since the lowest states are too close to rank with confidence. DFT often gives a metal weak moments that the real one lacks, so this one's may not be real."]}, "run_times": {"this_property": ["r²SCAN single point with band energies, 9 runs (16 atoms, 448 k-points, spin-polarised): from 72 s (bands at 75 k-points) to 2.2 min (bands at 320 k-points) on 16 vCPUs (AMD EPYC), summing to 17 min.", "BoltzTraP2, band interpolation and Boltzmann transport, 4 runs (16 atoms): from 7 s (26 bands, 75 irreducible k-points) to 15 s (26 bands, 1,105 irreducible k-points) on 4 vCPUs (AMD EPYC), summing to 37 s.", "Together these used 4.5 vCPU-hours."]}}